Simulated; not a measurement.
{"series": "Hf0.5Zr0.5O2 with 4 X on cation sites and 2 anion vacancies, in a cell of 32 formula units, as a (001) film at 0% strain", "what_changes": "the element X", "about": "These values are gathered from the members' own records, and the series may have further members that aren't given here. A pair of members is compared in the methods that have both. The methods disagree on it if two put it in opposite orders, each by more than any stated margin, and it's otherwise too close to tell if one is within that margin. Signs are counted likewise. A percentage is null where the mean size is within the margin. Agreement between methods doesn't show that they're right.", "quantities": [{"quantity": "the monoclinic (P2₁/c) phase's energy over that of the polar phase in the film's named orientation, in meV per formula unit"}, {"quantity": "the tetragonal (P4₂/nmc) phase's energy over that of the polar phase in the film's named orientation, in meV per formula unit"}, {"quantity": "the best-oriented polar phase's energy over that of the polar phase in the film's named orientation, in meV per formula unit"}, {"quantity": "the polar phase's gap, in eV", "methods_and_checks": ["DFT, from structures that the learned potential PET-MAD proposed. Each semilocal functional has its own relaxations, and any other method is a single point on those of r²SCAN+rVV10. A film is a bulk cell, strained from its own composition's stress-free polar phase. The gap counts a defect's level. The nearest checks against measurements follow. The HSE06 gap, against a film of Hf0.5Zr0.5O2: 6% too high on 1 value (mark 10%). This met our marks."], "agreement": {"margin": 0.03, "all methods": {"on_each_pair's_order": {"agree": 10, "disagree": 0, "too_close_to_tell": 5}}, "PBEsol against r²SCAN+rVV10": {"on_each_pair's_order": {"agree": 11, "disagree": 0, "too_close_to_tell": 4}, "mean_difference": -0.462, "mean_absolute_difference_as_percent_of_the_mean_size": 11.2}, "HSE06 against r²SCAN+rVV10": {"on_each_pair's_order": {"agree": 12, "disagree": 0, "too_close_to_tell": 3}, "mean_difference": 1.13, "mean_absolute_difference_as_percent_of_the_mean_size": 27.4}, "r²SCAN against r²SCAN+rVV10": {"on_each_pair's_order": {"agree": 7, "disagree": 0, "too_close_to_tell": 3}, "mean_difference": 0.03, "mean_absolute_difference_as_percent_of_the_mean_size": 0.7}, "LDA against r²SCAN+rVV10": {"on_each_pair's_order": {"agree": 6, "disagree": 0, "too_close_to_tell": 4}, "mean_difference": -0.466, "mean_absolute_difference_as_percent_of_the_mean_size": 11.1}}}, {"quantity": "the barrier to uniform reversal across the cation planes, in meV per formula unit"}, {"quantity": "the barrier on the lowest free path found, in meV per formula unit"}, {"quantity": "the polarisation that reverses across the cation planes, in μC/cm²", "methods_and_checks": ["DFT, from structures that the learned potential PET-MAD proposed. Each semilocal functional has its own relaxations, and any other method is a single point on those of r²SCAN+rVV10. A film is a bulk cell, strained from its own composition's stress-free polar phase. The nearest checks against measurements follow, for r²SCAN+rVV10. The polarisation by the tetragonal route, against spontaneous ones inferred from Y-doped HfO2 films: 12% off on 3 values (mark 20%). This met our marks. That polarisation, against √3 times the remanent one of (111) HfO2 films with Ce, Y or Zr: 2.1 times as large on 5 values (mark 20%); the changes are 46% off; 2 of 2 go the right way. This missed our marks. A remanent value counts only the part of a film that is polar and switches."]}]}